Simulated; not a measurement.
{"formula": "Rb2Na3ReO6", "space_group": "C2/m", "property": "doping limits", "method": {"name": "r²SCAN supercells of the charged native defects, at one k-point, corrected for their size, and set against HSE06's band edges", "program": "VASP 6.6.1, with our DFT code for the band edges and the permittivity, and pydefect 0.10.1 for the correction", "known_error": "Where two crystals' limits differed by 0.75 eV or more, the one with the lower value had reached the higher measured carrier density in 26 of 26 p-type pairs, mostly against three oxides, and 36 of 47 n-type ones, and in wide gaps the limits can be too hopeful by 0.7 eV or more."}, "notes": ["The limits are from vacancies of Rb, Na, Re and O; the vacancy of a whole ReO₆ ion; interstitial Rb, Na, Re and O; the antisites O on Rb, O on Na, O on Re, Rb on O, Na on O, Re on O, Re on Rb, Re on Na and Na on Re. Net charges are in brackets, with any spin. With its electrons paired, each is taken at its usual charges, or, if it has none, at growing charges of both signs, up to one that is too great for it, and beyond 4 only as far as its ions' full charges lead. Unpaired electrons are tried where one of those states has a level for them. A listed state needn't be the defect's stable one anywhere in the gap, and at a high charge may include carriers that the host traps beside it. No molecular ion was calculated as an interstitial. The supercell has 48 atoms, and its images lie 9.6 Å apart. There, at one mean-value k-point, away from Γ, VASP relaxed 119 defect structures with PBEsol, and then, with r²SCAN, each defect's best at each charge that it held. A relaxation stops, often at its first step in the second functional, once it is predicted to gain under 4 meV more in the first or 8 meV in the second, and that gain is counted. One that runs out of steps may have up to 50 meV left. The size correction (after Kumagai and Oba) uses a static permittivity of 10.0 to 17.6 by axis.", "A limit is the Fermi level at which the first of these native defects costs nothing, and says nothing of whether a dopant dissolves or is shallow.", "The remaining notes are on the crystal's structure and ground state.", "The gap in r²SCAN is typically 20 to 30% too narrow, by our tests."], "caution": "Some of these results are doubtful; see the notes after them.", "values": {"host_band_gap_eV": 3.54, "p_type_limit_above_valence_band_eV": null, "n_type_limit_below_conduction_band_eV": -0.18, "growth_for_these_limits": "the best for each doping", "are_only_lower_bounds": true}, "structure": {"cell": {"a": 5.78, "b": 10.392, "c": 6.466, "beta": 115.15}, "sites": [["Rb", "4g", 0, 0.3251, 0], ["Na", "2a", 0, 0, 0], ["Na", "4h", 0, 0.1659, 0.5], ["Re", "2d", 0, 0.5, 0.5], ["O", "4i", 0.3033, 0, 0.6673], ["O", "8j", 0.2179, 0.371, 0.6952]], "relaxed_in": "r²SCAN", "starting_structure": "a calculated one from the Open Quantum Materials Database"}, "ground_state": {"method": "r²SCAN", "program": "our DFT code", "energy_above_hull_meV_per_atom": 43, "magnetic_order": "none"}, "notes_on_the_results": {"notes": ["Aligned by the mean electrostatic potential, HSE06's valence-band top lies 0.73 eV below r²SCAN's, and its conduction-band bottom 0.31 eV above r²SCAN's, whose gap is 2.50 eV with the supercell's settings. These values leave out spin–orbit coupling, which narrows the ground state's gap by 0.05 eV. HSE06 can make a gap this wide too narrow, and both limits too hopeful. In our tests the limits were up to 0.7 eV too hopeful in main-group oxides and nitrides, and the gaps fell shortest in salts, while those of titanates and a tantalate were about right. The chemical potentials are bounded by the crystal's competing phases, calculated in our DFT code with r²SCAN at 0 K, and by O₂ at 1000 K and 1 bar, with free energies from CODATA and the NIST-JANAF tables. Any lower form of its own formula is ignored. These energies put the crystal 43 meV per atom above its competing phases of other formulas, so it is taken as level with them, which narrows the chemical potentials' range or fixes them.", "p-type limit: not settled, since the whole cell rearranged around Re on Rb (6+), which might pin first. The structures that did settle put it at 1.31 eV or more, counted from the valence-band top into the gap. With the Fermi level at that value, the O vacancy (2+) costs nothing. This is with chemical potentials, counted from the elements at 0 K, of −1.26 eV for Rb, −1.58 eV for Na, −8.43 eV for Re and −1.10 eV for O, in equilibrium with O₂ gas at 1000 K and 1 bar, solid Na₅ReO₆ from the Materials Project, solid Rb₅ReO₆ (structure by analogy) and solid Rb₃ReO₅ (structure by analogy).", "In that growth, with the Fermi level at the valence-band top, the formation energies, in the order in which the donors would pin it, are −2.61 eV for the O vacancy (2+), −1.04 eV for interstitial Na (+), −2.60 eV for Na on O (3+), −2.36 eV for Rb on O (3+), −3.11 eV for the ReO₆ vacancy (5+), −0.93 eV for interstitial Rb (2+, spin 1/2), −0.42 eV for the O vacancy (+, spin 1/2), −1.00 eV for O on Na (3+, spin 1), −0.64 eV for Na on O (2+, spin 1/2), −0.46 eV for Rb on O (2+, spin 1/2), −0.45 eV for O on Rb (2+, spin 1/2), −0.50 eV for O on Rb (3+), −0.13 eV for interstitial Rb (+), 0.07 eV for O on Na (2+, spin 1/2), 0.76 eV for O on Rb (+), 1.76 eV for O on Re (2+, spin 1/2), 1.44 eV for O on Na (+), 2.50 eV for Na on O (+, spin 1), 2.87 eV for O on Re (+) and 10.64 eV for Re on O (+). For interstitial Re (7+), a lower form of Re on O (+), Re on O (3+), Re on O (5+), Re on O (7+), Re on O (2+) and Re on Na (6+) there is only a rough estimate from PBEsol, by which each would pin the Fermi level later. Around the O vacancy (2+), its nearest Re (at first 1.87 Å away) moves about 0.35 Å outwards.", "n-type limit: −0.18 eV, counted from the conduction-band bottom into the gap, and so inside the band. Only with the Fermi level there would the Na vacancy (−) cost nothing. In a gap this wide, the error in that edge leaves it open whether n-type doping is hindered. This is with chemical potentials, counted from the elements at 0 K, of −0.04 eV for Rb, −0.37 eV for Na, −1.10 eV for Re and −3.33 eV for O, in equilibrium with solid Na₅ReO₆ from the Materials Project, solid Rb₅ReO₆ (structure by analogy), solid Na₂O from the Materials Project and solid Rb₃ReO₄ (structure by analogy). The limit depends on how stable solid Rb₅ReO₆ and solid Rb₃ReO₄ really are, for which only a predicted structure was used.", "In that growth, with the Fermi level at the conduction-band bottom, the formation energies, in the order in which the acceptors would pin it, are 0.18 eV for the Na vacancy (−), 0.37 eV for the Rb vacancy (−), 7.62 eV for Na on Re (6−), 6.87 eV for Na on Re (5−, spin 1/2), 4.46 eV for O on Rb (3−), 4.63 eV for O on Na (3−), 11.72 eV for the Re vacancy (7−), 10.86 eV for the Re vacancy (6−, spin 1/2), 3.90 eV for O on Rb (2−, spin 1/2), 4.02 eV for O on Na (2−, spin 1/2), 11.56 eV for O on Re (5−), 11.56 eV for O on Re (4−, spin 1/2), 3.93 eV for O on Rb (−), 4.25 eV for O on Na (−), 13.30 eV for O on Re (3−), 12.73 eV for O on Re (2−, spin 1/2) and 13.51 eV for O on Re (−, spin 1). Where a defect costs more at a greater charge, by these energies it never takes that charge with the Fermi level in the gap. For interstitial O (2−), a lower form of O on Rb (3−), a lower form of O on Re (3−) and O on Re (7−) there is only a rough estimate from PBEsol, by which each would pin the Fermi level later. Around the Na vacancy (−), its 4 nearest O (at first 2.37 Å away) move about 0.2 Å outwards.", "O on Re (3+) is left out, since it doesn't hold that charge here, and takes electrons from the valence band or from distant atoms. Rb on O (+), Rb on O (−), Na on O (−) and Re on O (−) are left out, since each doesn't hold that charge here, and gives electrons to the conduction band or to distant atoms. Whether a defect holds a charge was tested only in PBEsol or r²SCAN, so a state that is left out might be held with the Fermi level between r²SCAN's band edge and HSE06's. The n-type limit lies beyond r²SCAN's own band edge, so such a state could pin the Fermi level sooner. One of the runs for O on Na (3+, spin 1) gave no usable energy, so a cheaper form may have been missed. A hole or an electron in a wide orbital that is made of a band's own states is taken to move with that band's edge from r²SCAN to HSE06. The formation energies above include that change, which is 0.31 eV for Na on O (+, spin 1).", "A self-trapped electron in the perfect crystal, which isn't counted here, costs nothing with the Fermi level 0.60 eV below the conduction-band bottom, so by this method it pins the Fermi level there first."]}, "run_times": {"this_property": ["Our DFT code, r²SCAN single point (12 atoms, 4×4×4 k-mesh): 11 s on 4 vCPUs (Intel Xeon).", "Our DFT code, HSE06 single point (12 atoms, 4×4×4 k-mesh): 22 s on 16 vCPUs (AMD EPYC).", "Our DFT code, r²SCAN single point with band energies (12 atoms, 5×5×5 k-mesh, bands at 4 k-points): 13 s on 4 vCPUs (Intel Xeon).", "Our DFT code, r²SCAN DFPT Γ-point phonons, permittivity and Born charges with their ground state (12 atoms, 100 k-points, further k-points of its own for the field's response): 41 s on 16 vCPUs (Intel Xeon).", "pydefect, finite-size charge corrections, 158 runs: 2 to 4 s each on 4 vCPUs, summing to 5.6 min.", "Its runs, timed or not, include those on the perfect crystal, and any on an element, but not those behind its hull of competing phases."]}}